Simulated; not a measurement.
{"formula": "NdOs4As12", "space_group": "Im-3", "property": "plasma frequency and Fermi velocity", "method": {"name": "r²SCAN", "program": "Our DFT code and BoltzTraP2 26.3.1", "known_error": "In our tests on 28 metals, its plasma frequencies missed the measured ones by 13% in the median and were mostly too high, most of all in the magnets Fe and FeSn, at 1.7 and 2.6 times the measured."}, "notes": ["BoltzTraP2 interpolated the bands from 273 irreducible k-points. The sums over the Fermi surface are at 300 K, without spin–orbit coupling. The plasma frequency is Drude's, unscreened. All electrons are taken to have one mean free path λ, which isn't calculated. Correlations that make electrons heavier are left out.", "The remaining notes are on the crystal's structure and ground state.", "Nd is calculated as trivalent, with its 4f electrons held in the core, so their moment and levels are left out. Its PAW file is pslibrary's, regenerated with an added f projector that was set by agreement with VASP.", "The ground state's values with spin–orbit coupling are our DFT code's without it, plus the changes that VASP finds in r²SCAN, since our DFT code can't add it with our PAW files that hold 4f electrons in the core."], "structure": {"cell": {"a": 8.567}, "sites": [["Nd", "2a", 0, 0, 0], ["Os", "8c", 0.25, 0.25, 0.25], ["As", "24g", 0, 0.1488, 0.3483]], "relaxed_in": "r²SCAN", "starting_structure": "a calculated one from the Materials Project"}, "values": {"plasma_frequency_eV": 2.11, "rms_fermi_velocity_1e5_m_per_s": 2.46, "resistivity_times_mean_free_path_1e-16_ohm_m2": 31.5}, "ground_state": {"method": "r²SCAN", "program": "our DFT code", "energy_above_hull_meV_per_atom": 4, "magnetic_order_without_4f_moments": "none"}, "notes_on_the_results": {"notes": ["On their own k-mesh, these sums have 0.52 states per eV and atom at the Fermi level."]}, "run_times": {"this_property": ["Our DFT code, r²SCAN single point with band energies, 7 runs (17 atoms, 6×6×6 k-mesh): from 10 s (bands at 23 k-points) to 48 s (bands at 320 k-points) on 16 vCPUs (AMD EPYC), summing to 3.2 min.", "BoltzTraP2, band interpolation and Boltzmann transport, 4 runs (17 atoms): from 2 s (7 bands, 45 irreducible k-points) to 4 s (9 bands, 273 irreducible k-points) on 4 vCPUs (AMD EPYC), summing to 12 s.", "Together these used 52 vCPU-minutes."]}}